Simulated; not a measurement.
{"formula": "Sm2O2Se", "space_group": "P-3m1", "property": "surface energy and band edges", "of": {"face": "(0 0 0 1)", "termination": "O, with Sm at 0.59 Å beneath it as cut"}, "method": {"name": "r²SCAN on a slab, with HSE06 for the band edges that are marked so", "program": "our DFT code", "known_error": "In our tests on ten faces, ionisation energies were on average 0.4 eV off in HSE06 and 0.8 in r²SCAN, and up to 1.1 and 1.7 too low (MgO), and seven faces' affinities 0.3 and 0.4 eV off on average, and up to 0.9 and 1.2; the surface energy is untested."}, "notes": ["The cut breaks 14.9 Sm–O (2.33 Å) bonds per nm², for the two new faces together.", "The band edges leave out the 4f levels of Sm, which may really lie in the gap and set the ionisation energy or the affinity.", "The slab is bare and stoichiometric. A learned potential (PET-OMat) chose its cut and starting positions, from which r²SCAN relaxed it, with its middle held. A reconstruction may have been missed.", "The remaining notes are on the crystal's structure and ground state.", "Sm is calculated as trivalent, with its 4f electrons held in the core, so their moment and levels are left out. Its PAW file is pslibrary's, regenerated with an added f projector that was set by agreement with VASP.", "Sm's empty 4f level may really lie below the conduction band, and narrow the gap.", "The gap in r²SCAN is usually too narrow, unless a real 4f level lies inside it."], "caution": "The crystal's structure or ground state is in some doubt; see the notes after the results.", "values": {"surface_energy_J_per_m2": 1.09, "ionisation_energy_eV": 4.7, "electron_affinity_eV": 2.21, "ionisation_energy_hse06_eV": 5.01, "electron_affinity_hse06_eV": 1.9, "gap_at_face_eV": 2.5, "tensile_surface_stress_averaged_over_directions_N_per_m": 4.0, "outer_atoms_move_out_from_slab_middle_A": {"O": -0.02}}, "structure": {"cell": {"a": 3.935, "c": 6.943}, "sites": [["Sm", "2d", "1/3", "2/3", 0.2895], ["O", "2d", "1/3", "2/3", 0.6254], ["Se", "1a", 0, 0, 0]], "relaxed_in": "r²SCAN", "starting_structure": "a measured one from the Crystallography Open Database", "slab": {"atoms": 15, "thickness_A": 20.8, "surface_cell": {"a": 3.93, "b": 3.93, "gamma": 120.0}}}, "ground_state": {"method": "r²SCAN", "program": "our DFT code", "energy_above_hull_meV_per_atom": 0, "magnetic_order_without_4f_moments": "none"}, "notes_on_the_results": {"notes": ["The remaining notes are on the crystal's structure and ground state.", "Learned potentials relaxed some other structures of this formula and put them higher, and DFT didn't calculate them, so one may still be lower."]}, "run_times": {"this_property": ["The learned potential PET-OMat, first guess at the structure, which DFT may not use (5 atoms): 9 s on 4 vCPUs (AMD EPYC).", "The learned potential PET-OMat, screening and relaxations of candidate slabs, 3 runs (at most 128 atoms): from 20 s (1 face) to 97 s (12 faces) on 16 vCPUs (Intel Xeon), summing to 2.7 min.", "Our DFT code, r²SCAN relaxation in a fixed cell, 4 runs (cell with vacuum): from 21 s (25 atoms, 15 k-points, 5 steps) to 54 s (70 atoms, 9 k-points, 6 steps) on 16 vCPUs (AMD EPYC), summing to 2.4 min.", "Our DFT code, r²SCAN relaxation in a fixed cell, 2 runs (25 k-points, cell with vacuum): 10 s (10 atoms, 4 steps) and 12 s (15 atoms, 2 steps) on 4 vCPUs (Intel Xeon).", "Our DFT code, r²SCAN single point, 8 runs: from 6 s (10 atoms, 16 k-points, cell with vacuum) to 39 s (25 atoms, 18 k-points, cell with vacuum) on 4 vCPUs (Intel Xeon), summing to 2.0 min.", "Our DFT code, r²SCAN single point, 4 runs (cell with vacuum): from 12 s (50 atoms, 4 k-points) to 32 s (70 atoms, 9 k-points) on 16 vCPUs, summing to 90 s.", "Our DFT code, r²SCAN single point with band energies, 2 runs (cell with vacuum): 39 s (35 atoms, 18 k-points, bands at 32 k-points) and 64 s (70 atoms, 9 k-points, bands at 20 k-points) on 16 vCPUs (AMD EPYC).", "Our DFT code, r²SCAN single point with band energies, 3 runs: from 5 s (5 atoms, 144 k-points, bands at 1 k-point) to 17 s (15 atoms, 36 k-points, bands at 16 k-points, cell with vacuum) on 4 vCPUs (Intel Xeon), summing to 27 s.", "Our DFT code, HSE06 single point, 4 runs: from 13 s (5 atoms, 144 k-points) to 29 min (50 atoms, 4 k-points, cell with vacuum) on 16 vCPUs, summing to 37 min.", "Together these used 12 vCPU-hours.", "These runs were for 3 cuts of its faces together."]}}